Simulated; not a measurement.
{"series": "Capture at the (+2/+1) level of V_Si in 4H-SiC, alone and with a neighbouring defect", "what_changes": "the neighbour", "about": "These values are gathered from the members' own records, and the series may have further members that aren't given here. A pair of members is compared in the methods that have both. The methods disagree on it if two put it in opposite orders, each by more than any stated margin, and it's otherwise too close to tell if one is within that margin. Signs are counted likewise. A percentage is null where the mean size is within the margin. Agreement between methods doesn't show that they're right.", "quantities": [{"quantity": "the level above the valence band, in eV", "methods_and_checks": ["DFT, in supercells of 120 to 224 sites, with the screened hybrid HSE06, r²SCAN with 1/ε∞ of exact exchange (DD-r²SCAN), the middle-range hybrid HISS and plain r²SCAN. Each has its own band edges and its own curves, along the line between the two charges' minima. A small v is a vacancy. HSE06's levels passed their lab check, missing 55 measured ones, mostly in Si, Ge and GaN, by 0.13 eV on average (10% of the gap), while HISS's and r²SCAN's failed it. HSE06's differences within a host missed by 0.14 eV, nearly their own mean size, its only three in oxides were about 0.4 eV too shallow, and no gate oxide or silicon nitride was checked."], "members": [{"member": "V_Si–H_i", "note": "It lies on the quasi-cubic site of Si.", "DD-r²SCAN": 0.78, "HISS": 0.59}, {"member": "F_C–V_Si", "note": "It lies on the hexagonal site of C and the quasi-cubic site of Si. +1 is never the stable charge. Its own record has further notes.", "DD-r²SCAN": 1.64, "HISS": 1.88, "r²SCAN": 1.1}, {"member": "V_Si–F_i", "note": "It lies on the quasi-cubic site of Si. Its own record has further notes. In V_Si–F_i(+2), V has left its site.", "DD-r²SCAN": 0.81, "HISS": 0.64, "r²SCAN": 0.58}, {"member": "P_C–V_Si", "note": "It lies on the quasi-cubic site of C and the quasi-cubic site of Si.", "DD-r²SCAN": 0.77, "HISS": 0.61, "r²SCAN": 0.53}, {"member": "P_Si–V_Si", "note": "It lies on the quasi-cubic site of Si and the quasi-cubic site of Si. Its own record has further notes.", "DD-r²SCAN": 0.68, "HISS": 0.47, "r²SCAN": 0.47}, {"member": "S_C–V_Si", "note": "It lies on the quasi-cubic site of C and the quasi-cubic site of Si. Its own record has further notes.", "DD-r²SCAN": 1.03, "HISS": 0.98, "r²SCAN": 0.72}, {"member": "Cl_C–V_Si", "note": "It lies on the quasi-cubic site of C and the quasi-cubic site of Si. Its own record has further notes.", "DD-r²SCAN": 2.34, "HISS": 2.59, "r²SCAN": 1.78}, {"member": "As_Si–V_Si", "note": "It lies on the hexagonal site of Si and the quasi-cubic site of Si. Its own record has further notes.", "DD-r²SCAN": 0.7, "HISS": 0.5, "r²SCAN": 0.49}]}, {"quantity": "the mean of the two charges' relaxation energies, in eV", "methods_and_checks": ["DFT, in supercells of 120 to 224 sites, with the screened hybrid HSE06, r²SCAN with 1/ε∞ of exact exchange (DD-r²SCAN), the middle-range hybrid HISS and plain r²SCAN. Each has its own band edges and its own curves, along the line between the two charges' minima. A small v is a vacancy. These missed their lab check: 20 in HSE06, mostly in GaN, were too large by 0.17 eV on average (53% of their mean), as an offset and not a factor, though changes within a host were good to 28%."], "members": [{"member": "V_Si–H_i", "note": "It lies on the quasi-cubic site of Si.", "DD-r²SCAN": 0.49, "HISS": 0.52, "r²SCAN": 0.44}, {"member": "F_C–V_Si", "note": "It lies on the hexagonal site of C and the quasi-cubic site of Si. +1 is never the stable charge. Its own record has further notes. In HSE06, DD-r²SCAN and HISS F_C–V_Si(+2) changes its electronic state on the way to the valence band, probably as its remaining electron hops to the carrier's atom.", "DD-r²SCAN": 0.79, "HISS": 0.88, "r²SCAN": 0.64}, {"member": "V_Si–F_i", "note": "It lies on the quasi-cubic site of Si. Its own record has further notes. In V_Si–F_i(+2), V has left its site.", "DD-r²SCAN": 0.39, "HISS": 0.43, "r²SCAN": 0.35}, {"member": "P_C–V_Si", "note": "It lies on the quasi-cubic site of C and the quasi-cubic site of Si.", "DD-r²SCAN": 0.41, "HISS": 0.45, "r²SCAN": 0.36}, {"member": "P_Si–V_Si", "note": "It lies on the quasi-cubic site of Si and the quasi-cubic site of Si. Its own record has further notes.", "DD-r²SCAN": 0.35, "HISS": 0.39, "r²SCAN": 0.31}, {"member": "S_C–V_Si", "note": "It lies on the quasi-cubic site of C and the quasi-cubic site of Si. Its own record has further notes.", "DD-r²SCAN": 0.44, "HISS": 0.49, "r²SCAN": 0.4}, {"member": "Cl_C–V_Si", "note": "It lies on the quasi-cubic site of C and the quasi-cubic site of Si. Its own record has further notes.", "DD-r²SCAN": 0.57, "HISS": 0.6, "r²SCAN": 0.46}, {"member": "As_Si–V_Si", "note": "It lies on the hexagonal site of Si and the quasi-cubic site of Si. Its own record has further notes.", "DD-r²SCAN": 0.35, "HISS": 0.38, "r²SCAN": 0.3}]}, {"quantity": "the classical barrier to capturing an electron, in eV, where the level is in the gap and the curves give one under 2.5", "methods_and_checks": ["DFT, in supercells of 120 to 224 sites, with the screened hybrid HSE06, r²SCAN with 1/ε∞ of exact exchange (DD-r²SCAN), the middle-range hybrid HISS and plain r²SCAN. Each has its own band edges and its own curves, along the line between the two charges' minima. A small v is a vacancy. These missed their lab check: half of 16 in HSE06 were 0.12 to 2.3 eV where the measured activation energy is under 0.09, so a high one doesn't show that the real capture is slow."], "members": [{"member": "V_Si–H_i", "note": "It lies on the quasi-cubic site of Si. HSE06's is over 2.5."}, {"member": "F_C–V_Si", "note": "It lies on the hexagonal site of C and the quasi-cubic site of Si. +1 is never the stable charge. Its own record has further notes. HSE06's is not found, as the level stops moving. In HSE06 the carrier moves to other atoms on the way to the conduction band, and the curves follow it."}, {"member": "V_Si–F_i", "note": "It lies on the quasi-cubic site of Si. Its own record has further notes. In V_Si–F_i(+2), V has left its site. HSE06's is over 2.5."}, {"member": "P_C–V_Si", "note": "It lies on the quasi-cubic site of C and the quasi-cubic site of Si. HSE06's is over 2.5. r²SCAN's rests on an extended curve."}, {"member": "P_Si–V_Si", "note": "It lies on the quasi-cubic site of Si and the quasi-cubic site of Si. Its own record has further notes. HSE06's is over 2.5."}, {"member": "S_C–V_Si", "note": "It lies on the quasi-cubic site of C and the quasi-cubic site of Si. Its own record has further notes. HSE06's and r²SCAN's rest on an extended curve."}, {"member": "Cl_C–V_Si", "note": "It lies on the quasi-cubic site of C and the quasi-cubic site of Si. Its own record has further notes. HSE06's is not found, as the level stops moving. In HSE06 the carrier moves to other atoms on the way to the conduction band, and the curves follow it."}, {"member": "As_Si–V_Si", "note": "It lies on the hexagonal site of Si and the quasi-cubic site of Si. Its own record has further notes. HSE06's is over 2.5."}]}, {"quantity": "the classical barrier to capturing a hole, in eV, where the level is in the gap and the curves give one under 2.5", "methods_and_checks": ["DFT, in supercells of 120 to 224 sites, with the screened hybrid HSE06, r²SCAN with 1/ε∞ of exact exchange (DD-r²SCAN), the middle-range hybrid HISS and plain r²SCAN. Each has its own band edges and its own curves, along the line between the two charges' minima. A small v is a vacancy. These missed their lab check: half of 16 in HSE06 were 0.12 to 2.3 eV where the measured activation energy is under 0.09, so a high one doesn't show that the real capture is slow."], "members": [{"member": "V_Si–H_i", "note": "It lies on the quasi-cubic site of Si.", "DD-r²SCAN": 0.03, "HISS": 0.0, "r²SCAN": 0.0}, {"member": "F_C–V_Si", "note": "It lies on the hexagonal site of C and the quasi-cubic site of Si. +1 is never the stable charge. Its own record has further notes. HSE06's rests on an extended curve. In HSE06 F_C–V_Si(+2) changes its electronic state on the way to the valence band, probably as its remaining electron hops to the carrier's atom."}, {"member": "V_Si–F_i", "note": "It lies on the quasi-cubic site of Si. Its own record has further notes. In V_Si–F_i(+2), V has left its site.", "HISS": 0.03, "r²SCAN": 0.06}, {"member": "P_C–V_Si", "note": "It lies on the quasi-cubic site of C and the quasi-cubic site of Si.", "HISS": 0.02, "r²SCAN": 0.03}, {"member": "P_Si–V_Si", "note": "It lies on the quasi-cubic site of Si and the quasi-cubic site of Si. Its own record has further notes.", "DD-r²SCAN": 0.08, "HISS": 0.01, "r²SCAN": 0.02}, {"member": "S_C–V_Si", "note": "It lies on the quasi-cubic site of C and the quasi-cubic site of Si. Its own record has further notes. HSE06's, DD-r²SCAN's, HISS's and r²SCAN's rest on an extended curve.", "r²SCAN": 0.07}, {"member": "Cl_C–V_Si", "note": "It lies on the quasi-cubic site of C and the quasi-cubic site of Si. Its own record has further notes. r²SCAN's rests on an extended curve."}, {"member": "As_Si–V_Si", "note": "It lies on the hexagonal site of Si and the quasi-cubic site of Si. Its own record has further notes.", "HISS": 0.01, "r²SCAN": 0.03}]}]}